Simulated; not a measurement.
{"series": "F beside C on the Si site of 4H-SiC in a stack of SiO₂ on the polar faces of 4H-SiC, by its depth at interface 1, the Si face, (0001), of 4H-SiC under SiO₂", "what_changes": "its depth, and with it the local bonds and strain, which differ from site to site", "about": "These values are gathered from the members' own records, and the series may have further members that aren't given here. A pair of members is compared in the methods that have both. The methods disagree on it if two put it in opposite orders, each by more than any stated margin, and it's otherwise too close to tell if one is within that margin. Signs are counted likewise. A percentage is null where the mean size is within the margin. Agreement between methods doesn't show that they're right.", "quantities": [{"quantity": "the binding energy against the free atoms or radicals, in eV, with the Fermi level at mid-gap in 4H-SiC", "methods_and_checks": ["Plane-wave PAW DFT, with waves that fade out about a cutoff of 510 eV and end at 561, the one k-point (¼, ¼, ¼) and 0.01 eV of Gaussian smearing. The meta-GGA r²SCAN and the screened hybrid HSE06 each relaxed all the atoms, at a fixed lattice. The learned potential PET-MAD proposed the forms. Each defect is in its lowest held charge, and a group such as OH is whole unless a note says otherwise. A layer's band edges are calculated apart, in the same functional on a k-mesh, and lined up by the potential at its inner atoms. They are the bulk material's, and lack a thin layer's confinement, though a monolayer's are those of the lone sheet. A crystal's have r²SCAN's shift from spin–orbit coupling, which nothing else has, and a glass's lie in the tails of its bands. Against 10 measured activation energies of H₂'s reaction with dangling bonds and of the H's loss, with zero-point terms, HSE06 was 0.35 eV off on average (16% of their size). That missed our marks, but beat predicting no change between like cases. The others' mean misses were: HISS 0.36 eV (17%), r²SCAN 0.39 eV (18%). At the Si and Ge of a channel, its barriers counted from H₂ in the gas were on average 0.33 eV too low (21%), and its energies to free an H atom 0.48 eV too high (18%). Some of the measured barriers count from H₂ dissolved in the oxide, which could move that first error by 0.1 eV (6%) either way. Those are all in Si, SiGe, SiC or SiO₂, and no other material's, passivant's or step's energy was checked. r²SCAN's anharmonic X–H stretches were on average 2.6% from 12 measured ones, some of them on free surfaces. That failed our check, as it did no better between like cases than predicting no change. Against 10 measured levels of dangling bonds at Si and SiC under SiO₂, HSE06 was 0.58 eV off on average (28% of the gap). That failed our check, as it did no better between like cases than predicting no change. On Si its +1/0 levels were on average 0.31 eV too low (28%), and its 0/−1 levels 0.13 eV too high (12%). On SiC those of a C adatom over a second-layer C, which may not be the measured centre, were 2.01 eV too high (62%). On the hollow site, which was tried afterwards, its +1/0 level was 0.43 eV too low (13%), and its 0/−1 level 0.92 eV too high (28%). Against 46 measured levels of main-group defects in bulk crystals, placed in the middle of such stacks' channels, HSE06 gave a value for 43, and was 0.13 eV off on average (7% of the gap). That missed our marks, but beat predicting no change between like cases. Against 24 measured levels of transition metals placed likewise, HSE06 was 0.18 eV off on average (13% of the gap). That passed our check. Against 9 measured levels in insulators, which are less surely assigned, HSE06 gave a value for 7, and was 0.54 eV off on average (8% of the insulator's calculated gap), mostly too low. That missed our marks, but beat predicting no change between like cases. Against 36 measured valence offsets at insulators, HSE06 was 0.73 eV off on average (36% of their size), mostly too low. That missed our marks, but beat predicting no change between like cases. HSE06's isotropic hyperfine couplings were a median of 22% from 9 measured ones. That missed our marks, but beat predicting no change between like cases. For SiO₂ on the polar faces of 4H-SiC, the HSE06 barrier for holes from 4H-SiC into amorphous SiO₂, at its (0001) face, is 0.64 eV (23%) under the median of 4 laboratories' measurements, which span 1.1 eV. For SiO₂ on the polar faces of 4H-SiC, the HSE06 barrier for electrons from the valence edge of 4H-SiC into amorphous SiO₂, at its (0001) face, is 0.72 eV (12%) under one laboratory's measurement."], "members": [{"member": "at a depth of 0.8 Å (Si177, which was bonded to three C and one O)", "note": "Bare: In HSE06 these atoms have left their sites in the clean stack, by up to 3.2 Å: in charge +2 and +1, C164 and O222. The energies and levels of such a charge include that rearrangement.", "HSE06": 4.95, "HISS": 5.26, "r²SCAN": 5.36}, {"member": "at a depth of 3.2 Å (Si146, which was bonded to four C)", "note": "At mid-gap HSE06 has the charge 0 when bare, and +1 with the passivant. With the passivant: In HSE06 these atoms have left their sites in the clean stack, by up to 2.4 Å: in charge +3 and +2, C132. The energies and levels of such a charge include that rearrangement. With the passivant: In charge −1 the atoms ended in different forms in HSE06 and r²SCAN, so part of their difference is one of structure.", "HSE06": 0.92, "HISS": 1.02, "r²SCAN": 0.99}, {"member": "at a depth of 5.8 Å (Si119, which was bonded to four C)", "note": "At mid-gap HSE06 has the charge 0 when bare, and +1 with the passivant. With the passivant: In HSE06 these atoms have left their sites in the clean stack, by up to 2.3 Å: in charge +3 and +2, C93. The energies and levels of such a charge include that rearrangement.", "HSE06": -0.32, "HISS": -0.31, "r²SCAN": -0.17}], "agreement": {"margin": 0.05, "all methods": {"on_each_member's_sign": {"agree": 3, "disagree": 0}, "on_each_pair's_order": {"agree": 3, "disagree": 0}}, "HISS against HSE06": {"on_each_member's_sign": {"agree": 3, "disagree": 0}, "on_each_pair's_order": {"agree": 3, "disagree": 0}, "mean_difference": 0.14, "mean_absolute_difference_as_percent_of_the_mean_size": 6.8, "mean_absolute_difference_in_changes_between_members_as_percent_of_their_mean_size": 5.7}, "r²SCAN against HSE06": {"on_each_member's_sign": {"agree": 3, "disagree": 0}, "on_each_pair's_order": {"agree": 3, "disagree": 0}, "mean_difference": 0.21, "mean_absolute_difference_as_percent_of_the_mean_size": 10.2, "mean_absolute_difference_in_changes_between_members_as_percent_of_their_mean_size": 6.5}}}, {"quantity": "the energy that passivation takes up, in eV, with atoms exchanged with their elements and the Fermi level at mid-gap in 4H-SiC", "methods_and_checks": ["Plane-wave PAW DFT, with waves that fade out about a cutoff of 510 eV and end at 561, the one k-point (¼, ¼, ¼) and 0.01 eV of Gaussian smearing. The meta-GGA r²SCAN and the screened hybrid HSE06 each relaxed all the atoms, at a fixed lattice. The learned potential PET-MAD proposed the forms. Each defect is in its lowest held charge, and a group such as OH is whole unless a note says otherwise. A layer's band edges are calculated apart, in the same functional on a k-mesh, and lined up by the potential at its inner atoms. They are the bulk material's, and lack a thin layer's confinement, though a monolayer's are those of the lone sheet. A crystal's have r²SCAN's shift from spin–orbit coupling, which nothing else has, and a glass's lie in the tails of its bands. Against 10 measured activation energies of H₂'s reaction with dangling bonds and of the H's loss, with zero-point terms, HSE06 was 0.35 eV off on average (16% of their size). That missed our marks, but beat predicting no change between like cases. The others' mean misses were: HISS 0.36 eV (17%), r²SCAN 0.39 eV (18%). At the Si and Ge of a channel, its barriers counted from H₂ in the gas were on average 0.33 eV too low (21%), and its energies to free an H atom 0.48 eV too high (18%). Some of the measured barriers count from H₂ dissolved in the oxide, which could move that first error by 0.1 eV (6%) either way. Those are all in Si, SiGe, SiC or SiO₂, and no other material's, passivant's or step's energy was checked. r²SCAN's anharmonic X–H stretches were on average 2.6% from 12 measured ones, some of them on free surfaces. That failed our check, as it did no better between like cases than predicting no change. Against 10 measured levels of dangling bonds at Si and SiC under SiO₂, HSE06 was 0.58 eV off on average (28% of the gap). That failed our check, as it did no better between like cases than predicting no change. On Si its +1/0 levels were on average 0.31 eV too low (28%), and its 0/−1 levels 0.13 eV too high (12%). On SiC those of a C adatom over a second-layer C, which may not be the measured centre, were 2.01 eV too high (62%). On the hollow site, which was tried afterwards, its +1/0 level was 0.43 eV too low (13%), and its 0/−1 level 0.92 eV too high (28%). Against 46 measured levels of main-group defects in bulk crystals, placed in the middle of such stacks' channels, HSE06 gave a value for 43, and was 0.13 eV off on average (7% of the gap). That missed our marks, but beat predicting no change between like cases. Against 24 measured levels of transition metals placed likewise, HSE06 was 0.18 eV off on average (13% of the gap). That passed our check. Against 9 measured levels in insulators, which are less surely assigned, HSE06 gave a value for 7, and was 0.54 eV off on average (8% of the insulator's calculated gap), mostly too low. That missed our marks, but beat predicting no change between like cases. Against 36 measured valence offsets at insulators, HSE06 was 0.73 eV off on average (36% of their size), mostly too low. That missed our marks, but beat predicting no change between like cases. HSE06's isotropic hyperfine couplings were a median of 22% from 9 measured ones. That missed our marks, but beat predicting no change between like cases. For SiO₂ on the polar faces of 4H-SiC, the HSE06 barrier for holes from 4H-SiC into amorphous SiO₂, at its (0001) face, is 0.64 eV (23%) under the median of 4 laboratories' measurements, which span 1.1 eV. For SiO₂ on the polar faces of 4H-SiC, the HSE06 barrier for electrons from the valence edge of 4H-SiC into amorphous SiO₂, at its (0001) face, is 0.72 eV (12%) under one laboratory's measurement."], "members": [{"member": "at a depth of 0.8 Å (Si177, which was bonded to three C and one O)", "note": "Bare: In HSE06 these atoms have left their sites in the clean stack, by up to 3.2 Å: in charge +2 and +1, C164 and O222. The energies and levels of such a charge include that rearrangement.", "HSE06": -4.18, "HISS": -4.61, "r²SCAN": -4.5}, {"member": "at a depth of 3.2 Å (Si146, which was bonded to four C)", "note": "At mid-gap HSE06 has the charge 0 when bare, and +1 with the passivant. With the passivant: In HSE06 these atoms have left their sites in the clean stack, by up to 2.4 Å: in charge +3 and +2, C132. The energies and levels of such a charge include that rearrangement. With the passivant: In charge −1 the atoms ended in different forms in HSE06 and r²SCAN, so part of their difference is one of structure.", "HSE06": -0.14, "HISS": -0.37, "r²SCAN": -0.13}, {"member": "at a depth of 5.8 Å (Si119, which was bonded to four C)", "note": "At mid-gap HSE06 has the charge 0 when bare, and +1 with the passivant. With the passivant: In HSE06 these atoms have left their sites in the clean stack, by up to 2.3 Å: in charge +3 and +2, C93. The energies and levels of such a charge include that rearrangement.", "HSE06": 1.09, "HISS": 0.96, "r²SCAN": 1.03}], "agreement": {"margin": 0.05, "all methods": {"on_each_member's_sign": {"agree": 3, "disagree": 0}, "on_each_pair's_order": {"agree": 3, "disagree": 0}}, "HISS against HSE06": {"on_each_member's_sign": {"agree": 3, "disagree": 0}, "on_each_pair's_order": {"agree": 3, "disagree": 0}, "mean_difference": -0.263, "mean_absolute_difference_as_percent_of_the_mean_size": 14.6, "mean_absolute_difference_in_changes_between_members_as_percent_of_their_mean_size": 5.7}, "r²SCAN against HSE06": {"on_each_member's_sign": {"agree": 3, "disagree": 0}, "on_each_pair's_order": {"agree": 3, "disagree": 0}, "mean_difference": -0.123, "mean_absolute_difference_as_percent_of_the_mean_size": 7.2, "mean_absolute_difference_in_changes_between_members_as_percent_of_their_mean_size": 6.3}}}, {"quantity": "the level +1/0 with the passivant, in eV over the valence edge of 4H-SiC", "methods_and_checks": ["Plane-wave PAW DFT, with waves that fade out about a cutoff of 510 eV and end at 561, the one k-point (¼, ¼, ¼) and 0.01 eV of Gaussian smearing. The meta-GGA r²SCAN and the screened hybrid HSE06 each relaxed all the atoms, at a fixed lattice. The learned potential PET-MAD proposed the forms. Each defect is in its lowest held charge, and a group such as OH is whole unless a note says otherwise. A layer's band edges are calculated apart, in the same functional on a k-mesh, and lined up by the potential at its inner atoms. They are the bulk material's, and lack a thin layer's confinement, though a monolayer's are those of the lone sheet. A crystal's have r²SCAN's shift from spin–orbit coupling, which nothing else has, and a glass's lie in the tails of its bands. Against 10 measured activation energies of H₂'s reaction with dangling bonds and of the H's loss, with zero-point terms, HSE06 was 0.35 eV off on average (16% of their size). That missed our marks, but beat predicting no change between like cases. The others' mean misses were: HISS 0.36 eV (17%), r²SCAN 0.39 eV (18%). At the Si and Ge of a channel, its barriers counted from H₂ in the gas were on average 0.33 eV too low (21%), and its energies to free an H atom 0.48 eV too high (18%). Some of the measured barriers count from H₂ dissolved in the oxide, which could move that first error by 0.1 eV (6%) either way. Those are all in Si, SiGe, SiC or SiO₂, and no other material's, passivant's or step's energy was checked. r²SCAN's anharmonic X–H stretches were on average 2.6% from 12 measured ones, some of them on free surfaces. That failed our check, as it did no better between like cases than predicting no change. Against 10 measured levels of dangling bonds at Si and SiC under SiO₂, HSE06 was 0.58 eV off on average (28% of the gap). That failed our check, as it did no better between like cases than predicting no change. On Si its +1/0 levels were on average 0.31 eV too low (28%), and its 0/−1 levels 0.13 eV too high (12%). On SiC those of a C adatom over a second-layer C, which may not be the measured centre, were 2.01 eV too high (62%). On the hollow site, which was tried afterwards, its +1/0 level was 0.43 eV too low (13%), and its 0/−1 level 0.92 eV too high (28%). Against 46 measured levels of main-group defects in bulk crystals, placed in the middle of such stacks' channels, HSE06 gave a value for 43, and was 0.13 eV off on average (7% of the gap). That missed our marks, but beat predicting no change between like cases. Against 24 measured levels of transition metals placed likewise, HSE06 was 0.18 eV off on average (13% of the gap). That passed our check. Against 9 measured levels in insulators, which are less surely assigned, HSE06 gave a value for 7, and was 0.54 eV off on average (8% of the insulator's calculated gap), mostly too low. That missed our marks, but beat predicting no change between like cases. Against 36 measured valence offsets at insulators, HSE06 was 0.73 eV off on average (36% of their size), mostly too low. That missed our marks, but beat predicting no change between like cases. HSE06's isotropic hyperfine couplings were a median of 22% from 9 measured ones. That missed our marks, but beat predicting no change between like cases. For SiO₂ on the polar faces of 4H-SiC, the HSE06 barrier for holes from 4H-SiC into amorphous SiO₂, at its (0001) face, is 0.64 eV (23%) under the median of 4 laboratories' measurements, which span 1.1 eV. For SiO₂ on the polar faces of 4H-SiC, the HSE06 barrier for electrons from the valence edge of 4H-SiC into amorphous SiO₂, at its (0001) face, is 0.72 eV (12%) under one laboratory's measurement."], "members": [{"member": "at a depth of 0.8 Å (Si177, which was bonded to three C and one O)", "note": "Bare: In HSE06 these atoms have left their sites in the clean stack, by up to 3.2 Å: in charge +2 and +1, C164 and O222. The energies and levels of such a charge include that rearrangement.", "HSE06": 1.45, "HISS": 1.72, "TASK": 0.89, "r²SCAN": 0.92}, {"member": "at a depth of 3.2 Å (Si146, which was bonded to four C)", "note": "With the passivant: In HSE06 these atoms have left their sites in the clean stack, by up to 2.4 Å: in charge +3 and +2, C132. The energies and levels of such a charge include that rearrangement. With the passivant: In charge −1 the atoms ended in different forms in HSE06 and r²SCAN, so part of their difference is one of structure.", "HSE06": 1.78, "HISS": 2.0, "TASK": 1.61, "r²SCAN": 1.37}, {"member": "at a depth of 5.8 Å (Si119, which was bonded to four C)", "note": "In HSE06 these two charges are never the lowest together. With the passivant: In HSE06 these atoms have left their sites in the clean stack, by up to 2.3 Å: in charge +3 and +2, C93. The energies and levels of such a charge include that rearrangement.", "HSE06": 1.91, "HISS": 2.14, "TASK": 1.72, "r²SCAN": 1.5}], "agreement": {"margin": 0.05, "HISS against HSE06": {"on_each_member's_sign": {"agree": 3, "disagree": 0}, "on_each_pair's_order": {"agree": 3, "disagree": 0}, "mean_difference": 0.24, "mean_absolute_difference_as_percent_of_the_mean_size": 14.0, "mean_absolute_difference_in_changes_between_members_as_percent_of_their_mean_size": 10.9}, "TASK against HSE06": {"on_each_member's_sign": {"agree": 3, "disagree": 0}, "on_each_pair's_order": {"agree": 3, "disagree": 0}, "mean_difference": -0.307, "mean_absolute_difference_as_percent_of_the_mean_size": 17.9, "mean_absolute_difference_in_changes_between_members_as_percent_of_their_mean_size": 84.8}, "r²SCAN against HSE06": {"on_each_member's_sign": {"agree": 3, "disagree": 0}, "on_each_pair's_order": {"agree": 3, "disagree": 0}, "mean_difference": -0.45, "mean_absolute_difference_as_percent_of_the_mean_size": 26.3, "mean_absolute_difference_in_changes_between_members_as_percent_of_their_mean_size": 26.1}}}, {"quantity": "the level 0/−1 with the passivant, in eV over the valence edge of 4H-SiC", "methods_and_checks": ["Plane-wave PAW DFT, with waves that fade out about a cutoff of 510 eV and end at 561, the one k-point (¼, ¼, ¼) and 0.01 eV of Gaussian smearing. The meta-GGA r²SCAN and the screened hybrid HSE06 each relaxed all the atoms, at a fixed lattice. The learned potential PET-MAD proposed the forms. Each defect is in its lowest held charge, and a group such as OH is whole unless a note says otherwise. A layer's band edges are calculated apart, in the same functional on a k-mesh, and lined up by the potential at its inner atoms. They are the bulk material's, and lack a thin layer's confinement, though a monolayer's are those of the lone sheet. A crystal's have r²SCAN's shift from spin–orbit coupling, which nothing else has, and a glass's lie in the tails of its bands. Against 10 measured activation energies of H₂'s reaction with dangling bonds and of the H's loss, with zero-point terms, HSE06 was 0.35 eV off on average (16% of their size). That missed our marks, but beat predicting no change between like cases. The others' mean misses were: HISS 0.36 eV (17%), r²SCAN 0.39 eV (18%). At the Si and Ge of a channel, its barriers counted from H₂ in the gas were on average 0.33 eV too low (21%), and its energies to free an H atom 0.48 eV too high (18%). Some of the measured barriers count from H₂ dissolved in the oxide, which could move that first error by 0.1 eV (6%) either way. Those are all in Si, SiGe, SiC or SiO₂, and no other material's, passivant's or step's energy was checked. r²SCAN's anharmonic X–H stretches were on average 2.6% from 12 measured ones, some of them on free surfaces. That failed our check, as it did no better between like cases than predicting no change. Against 10 measured levels of dangling bonds at Si and SiC under SiO₂, HSE06 was 0.58 eV off on average (28% of the gap). That failed our check, as it did no better between like cases than predicting no change. On Si its +1/0 levels were on average 0.31 eV too low (28%), and its 0/−1 levels 0.13 eV too high (12%). On SiC those of a C adatom over a second-layer C, which may not be the measured centre, were 2.01 eV too high (62%). On the hollow site, which was tried afterwards, its +1/0 level was 0.43 eV too low (13%), and its 0/−1 level 0.92 eV too high (28%). Against 46 measured levels of main-group defects in bulk crystals, placed in the middle of such stacks' channels, HSE06 gave a value for 43, and was 0.13 eV off on average (7% of the gap). That missed our marks, but beat predicting no change between like cases. Against 24 measured levels of transition metals placed likewise, HSE06 was 0.18 eV off on average (13% of the gap). That passed our check. Against 9 measured levels in insulators, which are less surely assigned, HSE06 gave a value for 7, and was 0.54 eV off on average (8% of the insulator's calculated gap), mostly too low. That missed our marks, but beat predicting no change between like cases. Against 36 measured valence offsets at insulators, HSE06 was 0.73 eV off on average (36% of their size), mostly too low. That missed our marks, but beat predicting no change between like cases. HSE06's isotropic hyperfine couplings were a median of 22% from 9 measured ones. That missed our marks, but beat predicting no change between like cases. For SiO₂ on the polar faces of 4H-SiC, the HSE06 barrier for holes from 4H-SiC into amorphous SiO₂, at its (0001) face, is 0.64 eV (23%) under the median of 4 laboratories' measurements, which span 1.1 eV. For SiO₂ on the polar faces of 4H-SiC, the HSE06 barrier for electrons from the valence edge of 4H-SiC into amorphous SiO₂, at its (0001) face, is 0.72 eV (12%) under one laboratory's measurement."], "members": [{"member": "at a depth of 0.8 Å (Si177, which was bonded to three C and one O)", "note": "Bare: In HSE06 these atoms have left their sites in the clean stack, by up to 3.2 Å: in charge +2 and +1, C164 and O222. The energies and levels of such a charge include that rearrangement.", "HSE06": 4.05, "HISS": 4.66, "TASK": 3.74, "r²SCAN": 3.62}, {"member": "at a depth of 3.2 Å (Si146, which was bonded to four C)", "note": "With the passivant: In HSE06 these atoms have left their sites in the clean stack, by up to 2.4 Å: in charge +3 and +2, C132. The energies and levels of such a charge include that rearrangement. With the passivant: In charge −1 the atoms ended in different forms in HSE06 and r²SCAN, so part of their difference is one of structure.", "HSE06": 2.64, "HISS": 3.16, "TASK": 2.33, "r²SCAN": 2.23}, {"member": "at a depth of 5.8 Å (Si119, which was bonded to four C)", "note": "In HSE06 these two charges are never the lowest together. With the passivant: In HSE06 these atoms have left their sites in the clean stack, by up to 2.3 Å: in charge +3 and +2, C93. The energies and levels of such a charge include that rearrangement.", "HSE06": 1.59, "HISS": 1.99, "TASK": 1.29, "r²SCAN": 1.25}], "agreement": {"margin": 0.05, "HISS against HSE06": {"on_each_member's_sign": {"agree": 3, "disagree": 0}, "on_each_pair's_order": {"agree": 3, "disagree": 0}, "mean_difference": 0.51, "mean_absolute_difference_as_percent_of_the_mean_size": 18.5, "mean_absolute_difference_in_changes_between_members_as_percent_of_their_mean_size": 8.5}, "TASK against HSE06": {"on_each_member's_sign": {"agree": 3, "disagree": 0}, "on_each_pair's_order": {"agree": 3, "disagree": 0}, "mean_difference": -0.307, "mean_absolute_difference_as_percent_of_the_mean_size": 11.1, "mean_absolute_difference_in_changes_between_members_as_percent_of_their_mean_size": 0.4}, "r²SCAN against HSE06": {"on_each_member's_sign": {"agree": 3, "disagree": 0}, "on_each_pair's_order": {"agree": 3, "disagree": 0}, "mean_difference": -0.393, "mean_absolute_difference_as_percent_of_the_mean_size": 14.3, "mean_absolute_difference_in_changes_between_members_as_percent_of_their_mean_size": 3.7}}}, {"quantity": "the level +3/+2 with the passivant, in eV over the valence edge of 4H-SiC", "methods_and_checks": ["Plane-wave PAW DFT, with waves that fade out about a cutoff of 510 eV and end at 561, the one k-point (¼, ¼, ¼) and 0.01 eV of Gaussian smearing. The meta-GGA r²SCAN and the screened hybrid HSE06 each relaxed all the atoms, at a fixed lattice. The learned potential PET-MAD proposed the forms. Each defect is in its lowest held charge, and a group such as OH is whole unless a note says otherwise. A layer's band edges are calculated apart, in the same functional on a k-mesh, and lined up by the potential at its inner atoms. They are the bulk material's, and lack a thin layer's confinement, though a monolayer's are those of the lone sheet. A crystal's have r²SCAN's shift from spin–orbit coupling, which nothing else has, and a glass's lie in the tails of its bands. Against 10 measured activation energies of H₂'s reaction with dangling bonds and of the H's loss, with zero-point terms, HSE06 was 0.35 eV off on average (16% of their size). That missed our marks, but beat predicting no change between like cases. The others' mean misses were: HISS 0.36 eV (17%), r²SCAN 0.39 eV (18%). At the Si and Ge of a channel, its barriers counted from H₂ in the gas were on average 0.33 eV too low (21%), and its energies to free an H atom 0.48 eV too high (18%). Some of the measured barriers count from H₂ dissolved in the oxide, which could move that first error by 0.1 eV (6%) either way. Those are all in Si, SiGe, SiC or SiO₂, and no other material's, passivant's or step's energy was checked. r²SCAN's anharmonic X–H stretches were on average 2.6% from 12 measured ones, some of them on free surfaces. That failed our check, as it did no better between like cases than predicting no change. Against 10 measured levels of dangling bonds at Si and SiC under SiO₂, HSE06 was 0.58 eV off on average (28% of the gap). That failed our check, as it did no better between like cases than predicting no change. On Si its +1/0 levels were on average 0.31 eV too low (28%), and its 0/−1 levels 0.13 eV too high (12%). On SiC those of a C adatom over a second-layer C, which may not be the measured centre, were 2.01 eV too high (62%). On the hollow site, which was tried afterwards, its +1/0 level was 0.43 eV too low (13%), and its 0/−1 level 0.92 eV too high (28%). Against 46 measured levels of main-group defects in bulk crystals, placed in the middle of such stacks' channels, HSE06 gave a value for 43, and was 0.13 eV off on average (7% of the gap). That missed our marks, but beat predicting no change between like cases. Against 24 measured levels of transition metals placed likewise, HSE06 was 0.18 eV off on average (13% of the gap). That passed our check. Against 9 measured levels in insulators, which are less surely assigned, HSE06 gave a value for 7, and was 0.54 eV off on average (8% of the insulator's calculated gap), mostly too low. That missed our marks, but beat predicting no change between like cases. Against 36 measured valence offsets at insulators, HSE06 was 0.73 eV off on average (36% of their size), mostly too low. That missed our marks, but beat predicting no change between like cases. HSE06's isotropic hyperfine couplings were a median of 22% from 9 measured ones. That missed our marks, but beat predicting no change between like cases. For SiO₂ on the polar faces of 4H-SiC, the HSE06 barrier for holes from 4H-SiC into amorphous SiO₂, at its (0001) face, is 0.64 eV (23%) under the median of 4 laboratories' measurements, which span 1.1 eV. For SiO₂ on the polar faces of 4H-SiC, the HSE06 barrier for electrons from the valence edge of 4H-SiC into amorphous SiO₂, at its (0001) face, is 0.72 eV (12%) under one laboratory's measurement."], "members": [{"member": "at a depth of 3.2 Å (Si146, which was bonded to four C)", "note": "In HSE06 these two charges are never the lowest together. With the passivant: In HSE06 these atoms have left their sites in the clean stack, by up to 2.4 Å: in charge +3 and +2, C132. The energies and levels of such a charge include that rearrangement. With the passivant: In charge −1 the atoms ended in different forms in HSE06 and r²SCAN, so part of their difference is one of structure.", "HSE06": 0.71, "HISS": 0.91, "TASK": 0.5, "r²SCAN": 0.33}, {"member": "at a depth of 5.8 Å (Si119, which was bonded to four C)", "note": "In HSE06 these two charges are never the lowest together. With the passivant: In HSE06 these atoms have left their sites in the clean stack, by up to 2.3 Å: in charge +3 and +2, C93. The energies and levels of such a charge include that rearrangement.", "HSE06": 1.01, "HISS": 1.26, "TASK": 0.86, "r²SCAN": 0.62}], "agreement": {"margin": 0.05, "HISS against HSE06": {"on_each_member's_sign": {"agree": 2, "disagree": 0}, "on_each_pair's_order": {"agree": 1, "disagree": 0}, "mean_difference": 0.225, "mean_absolute_difference_as_percent_of_the_mean_size": 26.2, "mean_absolute_difference_in_changes_between_members_as_percent_of_their_mean_size": 16.7}, "TASK against HSE06": {"on_each_member's_sign": {"agree": 2, "disagree": 0}, "on_each_pair's_order": {"agree": 1, "disagree": 0}, "mean_difference": -0.18, "mean_absolute_difference_as_percent_of_the_mean_size": 20.9, "mean_absolute_difference_in_changes_between_members_as_percent_of_their_mean_size": 20.0}, "r²SCAN against HSE06": {"on_each_member's_sign": {"agree": 2, "disagree": 0}, "on_each_pair's_order": {"agree": 1, "disagree": 0}, "mean_difference": -0.385, "mean_absolute_difference_as_percent_of_the_mean_size": 44.8, "mean_absolute_difference_in_changes_between_members_as_percent_of_their_mean_size": 3.3}}}, {"quantity": "the level +3/+1 with the passivant, in eV over the valence edge of 4H-SiC", "methods_and_checks": ["Plane-wave PAW DFT, with waves that fade out about a cutoff of 510 eV and end at 561, the one k-point (¼, ¼, ¼) and 0.01 eV of Gaussian smearing. The meta-GGA r²SCAN and the screened hybrid HSE06 each relaxed all the atoms, at a fixed lattice. The learned potential PET-MAD proposed the forms. Each defect is in its lowest held charge, and a group such as OH is whole unless a note says otherwise. A layer's band edges are calculated apart, in the same functional on a k-mesh, and lined up by the potential at its inner atoms. They are the bulk material's, and lack a thin layer's confinement, though a monolayer's are those of the lone sheet. A crystal's have r²SCAN's shift from spin–orbit coupling, which nothing else has, and a glass's lie in the tails of its bands. Against 10 measured activation energies of H₂'s reaction with dangling bonds and of the H's loss, with zero-point terms, HSE06 was 0.35 eV off on average (16% of their size). That missed our marks, but beat predicting no change between like cases. The others' mean misses were: HISS 0.36 eV (17%), r²SCAN 0.39 eV (18%). At the Si and Ge of a channel, its barriers counted from H₂ in the gas were on average 0.33 eV too low (21%), and its energies to free an H atom 0.48 eV too high (18%). Some of the measured barriers count from H₂ dissolved in the oxide, which could move that first error by 0.1 eV (6%) either way. Those are all in Si, SiGe, SiC or SiO₂, and no other material's, passivant's or step's energy was checked. r²SCAN's anharmonic X–H stretches were on average 2.6% from 12 measured ones, some of them on free surfaces. That failed our check, as it did no better between like cases than predicting no change. Against 10 measured levels of dangling bonds at Si and SiC under SiO₂, HSE06 was 0.58 eV off on average (28% of the gap). That failed our check, as it did no better between like cases than predicting no change. On Si its +1/0 levels were on average 0.31 eV too low (28%), and its 0/−1 levels 0.13 eV too high (12%). On SiC those of a C adatom over a second-layer C, which may not be the measured centre, were 2.01 eV too high (62%). On the hollow site, which was tried afterwards, its +1/0 level was 0.43 eV too low (13%), and its 0/−1 level 0.92 eV too high (28%). Against 46 measured levels of main-group defects in bulk crystals, placed in the middle of such stacks' channels, HSE06 gave a value for 43, and was 0.13 eV off on average (7% of the gap). That missed our marks, but beat predicting no change between like cases. Against 24 measured levels of transition metals placed likewise, HSE06 was 0.18 eV off on average (13% of the gap). That passed our check. Against 9 measured levels in insulators, which are less surely assigned, HSE06 gave a value for 7, and was 0.54 eV off on average (8% of the insulator's calculated gap), mostly too low. That missed our marks, but beat predicting no change between like cases. Against 36 measured valence offsets at insulators, HSE06 was 0.73 eV off on average (36% of their size), mostly too low. That missed our marks, but beat predicting no change between like cases. HSE06's isotropic hyperfine couplings were a median of 22% from 9 measured ones. That missed our marks, but beat predicting no change between like cases. For SiO₂ on the polar faces of 4H-SiC, the HSE06 barrier for holes from 4H-SiC into amorphous SiO₂, at its (0001) face, is 0.64 eV (23%) under the median of 4 laboratories' measurements, which span 1.1 eV. For SiO₂ on the polar faces of 4H-SiC, the HSE06 barrier for electrons from the valence edge of 4H-SiC into amorphous SiO₂, at its (0001) face, is 0.72 eV (12%) under one laboratory's measurement."], "members": [{"member": "at a depth of 3.2 Å (Si146, which was bonded to four C)", "note": "With the passivant: In HSE06 these atoms have left their sites in the clean stack, by up to 2.4 Å: in charge +3 and +2, C132. The energies and levels of such a charge include that rearrangement. With the passivant: In charge −1 the atoms ended in different forms in HSE06 and r²SCAN, so part of their difference is one of structure.", "HSE06": 0.46, "HISS": 0.73, "TASK": 0.32, "r²SCAN": 0.16}, {"member": "at a depth of 5.8 Å (Si119, which was bonded to four C)", "note": "With the passivant: In HSE06 these atoms have left their sites in the clean stack, by up to 2.3 Å: in charge +3 and +2, C93. The energies and levels of such a charge include that rearrangement.", "HSE06": 0.84, "HISS": 1.2, "TASK": 0.66, "r²SCAN": 0.49}], "agreement": {"margin": 0.05, "HISS against HSE06": {"on_each_member's_sign": {"agree": 2, "disagree": 0}, "on_each_pair's_order": {"agree": 1, "disagree": 0}, "mean_difference": 0.315, "mean_absolute_difference_as_percent_of_the_mean_size": 48.5, "mean_absolute_difference_in_changes_between_members_as_percent_of_their_mean_size": 23.7}, "TASK against HSE06": {"on_each_member's_sign": {"agree": 2, "disagree": 0}, "on_each_pair's_order": {"agree": 1, "disagree": 0}, "mean_difference": -0.16, "mean_absolute_difference_as_percent_of_the_mean_size": 24.6, "mean_absolute_difference_in_changes_between_members_as_percent_of_their_mean_size": 10.5}, "r²SCAN against HSE06": {"on_each_member's_sign": {"agree": 2, "disagree": 0}, "on_each_pair's_order": {"agree": 1, "disagree": 0}, "mean_difference": -0.325, "mean_absolute_difference_as_percent_of_the_mean_size": 50.0, "mean_absolute_difference_in_changes_between_members_as_percent_of_their_mean_size": 13.2}}}, {"quantity": "the level +2/+1 with the passivant, in eV over the valence edge of 4H-SiC", "methods_and_checks": ["Plane-wave PAW DFT, with waves that fade out about a cutoff of 510 eV and end at 561, the one k-point (¼, ¼, ¼) and 0.01 eV of Gaussian smearing. The meta-GGA r²SCAN and the screened hybrid HSE06 each relaxed all the atoms, at a fixed lattice. The learned potential PET-MAD proposed the forms. Each defect is in its lowest held charge, and a group such as OH is whole unless a note says otherwise. A layer's band edges are calculated apart, in the same functional on a k-mesh, and lined up by the potential at its inner atoms. They are the bulk material's, and lack a thin layer's confinement, though a monolayer's are those of the lone sheet. A crystal's have r²SCAN's shift from spin–orbit coupling, which nothing else has, and a glass's lie in the tails of its bands. Against 10 measured activation energies of H₂'s reaction with dangling bonds and of the H's loss, with zero-point terms, HSE06 was 0.35 eV off on average (16% of their size). That missed our marks, but beat predicting no change between like cases. The others' mean misses were: HISS 0.36 eV (17%), r²SCAN 0.39 eV (18%). At the Si and Ge of a channel, its barriers counted from H₂ in the gas were on average 0.33 eV too low (21%), and its energies to free an H atom 0.48 eV too high (18%). Some of the measured barriers count from H₂ dissolved in the oxide, which could move that first error by 0.1 eV (6%) either way. Those are all in Si, SiGe, SiC or SiO₂, and no other material's, passivant's or step's energy was checked. r²SCAN's anharmonic X–H stretches were on average 2.6% from 12 measured ones, some of them on free surfaces. That failed our check, as it did no better between like cases than predicting no change. Against 10 measured levels of dangling bonds at Si and SiC under SiO₂, HSE06 was 0.58 eV off on average (28% of the gap). That failed our check, as it did no better between like cases than predicting no change. On Si its +1/0 levels were on average 0.31 eV too low (28%), and its 0/−1 levels 0.13 eV too high (12%). On SiC those of a C adatom over a second-layer C, which may not be the measured centre, were 2.01 eV too high (62%). On the hollow site, which was tried afterwards, its +1/0 level was 0.43 eV too low (13%), and its 0/−1 level 0.92 eV too high (28%). Against 46 measured levels of main-group defects in bulk crystals, placed in the middle of such stacks' channels, HSE06 gave a value for 43, and was 0.13 eV off on average (7% of the gap). That missed our marks, but beat predicting no change between like cases. Against 24 measured levels of transition metals placed likewise, HSE06 was 0.18 eV off on average (13% of the gap). That passed our check. Against 9 measured levels in insulators, which are less surely assigned, HSE06 gave a value for 7, and was 0.54 eV off on average (8% of the insulator's calculated gap), mostly too low. That missed our marks, but beat predicting no change between like cases. Against 36 measured valence offsets at insulators, HSE06 was 0.73 eV off on average (36% of their size), mostly too low. That missed our marks, but beat predicting no change between like cases. HSE06's isotropic hyperfine couplings were a median of 22% from 9 measured ones. That missed our marks, but beat predicting no change between like cases. For SiO₂ on the polar faces of 4H-SiC, the HSE06 barrier for holes from 4H-SiC into amorphous SiO₂, at its (0001) face, is 0.64 eV (23%) under the median of 4 laboratories' measurements, which span 1.1 eV. For SiO₂ on the polar faces of 4H-SiC, the HSE06 barrier for electrons from the valence edge of 4H-SiC into amorphous SiO₂, at its (0001) face, is 0.72 eV (12%) under one laboratory's measurement."], "members": [{"member": "at a depth of 3.2 Å (Si146, which was bonded to four C)", "note": "In HSE06 these two charges are never the lowest together. With the passivant: In HSE06 these atoms have left their sites in the clean stack, by up to 2.4 Å: in charge +3 and +2, C132. The energies and levels of such a charge include that rearrangement. With the passivant: In charge −1 the atoms ended in different forms in HSE06 and r²SCAN, so part of their difference is one of structure.", "HSE06": 0.22, "HISS": 0.55, "TASK": 0.14, "r²SCAN": 0.0}, {"member": "at a depth of 5.8 Å (Si119, which was bonded to four C)", "note": "In HSE06 these two charges are never the lowest together. With the passivant: In HSE06 these atoms have left their sites in the clean stack, by up to 2.3 Å: in charge +3 and +2, C93. The energies and levels of such a charge include that rearrangement.", "HSE06": 0.67, "HISS": 1.14, "TASK": 0.47, "r²SCAN": 0.35}], "agreement": {"margin": 0.05, "HISS against HSE06": {"on_each_member's_sign": {"agree": 2, "disagree": 0}, "on_each_pair's_order": {"agree": 1, "disagree": 0}, "mean_difference": 0.4, "mean_absolute_difference_as_percent_of_the_mean_size": 89.9, "mean_absolute_difference_in_changes_between_members_as_percent_of_their_mean_size": 31.1}, "TASK against HSE06": {"on_each_member's_sign": {"agree": 2, "disagree": 0}, "on_each_pair's_order": {"agree": 1, "disagree": 0}, "mean_difference": -0.14, "mean_absolute_difference_as_percent_of_the_mean_size": 31.5, "mean_absolute_difference_in_changes_between_members_as_percent_of_their_mean_size": 26.7}, "r²SCAN against HSE06": {"on_each_member's_sign": {"agree": 1, "disagree": 0, "too_close_to_tell": 1}, "on_each_pair's_order": {"agree": 1, "disagree": 0}, "mean_difference": -0.27, "mean_absolute_difference_as_percent_of_the_mean_size": 60.7, "mean_absolute_difference_in_changes_between_members_as_percent_of_their_mean_size": 22.2}}}]}